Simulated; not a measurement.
{"formula": "Ag2GaAlO4", "space_group": "P-3m1", "property": "phonon spectrum", "method": {"name": "harmonic phonons by finite displacements in r²SCAN", "program": "The DFT code for the forces and phonopy 4.13 for the interpolation, with our own scripts for the force constants and sums", "known_error": "In our tests of r²SCAN on insulators without moments, the highest optical frequency at Γ, without any longitudinal shift, was typically 1.3% from the measured one (91 crystals) and the entropy at 298 K 1.2% (62), with nine in ten within about 6 and 4%, but one soft polar mode was 30% too low."}, "notes": ["The force constants are from frozen waves at 8 distinct wavevectors, on a superlattice that is at least 11 Å across.", "The LO–TO splitting is from Born charges and ε∞ found by perturbation theory with r²SCAN.", "The optical frequencies at Γ are without the shift of the longitudinal modes.", "The sums over the modes are given whether or not the crystal survives to each temperature, and leave out anharmonicity and thermal expansion.", "An instability between the calculated wavevectors could be missed, as could a weak one to a uniform strain.", "The Debye temperature is that of a Debye spectrum with the same mean frequency, and can lie far from the usual one, which rests on the sound waves.", "The dispersion's lines are in the reciprocal axes of the conventional cell, and run from Γ up to the wave that doubles the primitive cell. A point with * is interpolated, which is least sure for the lowest branches, and can make a real mode imaginary. At ζ = 0 the longitudinal modes have their shift for that direction.", "The remaining notes are on the crystal's structure and ground state.", "r²SCAN puts Cu's and Ag's filled d levels too high, so such a compound's gap is typically 0.8 to 1.5 eV too narrow, and can close."], "structure": {"cell": {"a": 2.931, "c": 12.349}, "sites": [["Ag", "2d", "1/3", "2/3", 0.253], ["Ga", "1a", 0, 0, 0], ["Al", "1b", 0, 0, 0.5], ["O", "2d", "1/3", "2/3", 0.0827], ["O", "2d", "1/3", "2/3", 0.4238]], "relaxed_in": "r²SCAN", "starting_structure": "a calculated one from the Open Quantum Materials Database"}, "values": {"has_imaginary_modes": false, "highest_frequency_cm-1": 792, "optical_frequencies_at_gamma_cm-1": [38, 38, 57, 57, 90, 90, 193, 236, 351, 373, 373, 380, 380, 407, 407, 448, 448, 584, 688, 722, 744], "highest_longitudinal_frequency_at_gamma_cm-1": 792, "frequencies_at_zone_boundary_cm-1": {"A": [20, 20, 22, 22, 70, 70, 84, 84, 106, 117, 271, 345, 374, 374, 379, 379, 407, 407, 448, 448, 684, 696, 720, 792], "M": [89, 91, 139, 145, 146, 161, 180, 189, 306, 314, 353, 361, 369, 453, 459, 466, 489, 496, 498, 565, 608, 618, 630, 656], "L": [90, 90, 137, 144, 152, 161, 179, 189, 306, 314, 358, 360, 364, 451, 459, 467, 487, 497, 501, 565, 606, 614, 637, 654]}, "dispersion_cm-1": {"(ζ, 0, 0)": {"ζ = 0": [0, 0, 0, 38, 39, 57, 57, 90, 94, 193, 236, 351, 373, 373, 380, 403, 407, 407, 448, 579, 584, 688, 722, 744], "ζ = 1/8*": [29, 49, 63, 74, 78, 88, 127, 133, 174, 195, 229, 342, 362, 397, 402, 407, 426, 455, 472, 576, 586, 677, 680, 717], "ζ = 1/4": [72, 75, 76, 109, 112, 142, 170, 207, 215, 253, 313, 337, 359, 397, 435, 437, 446, 474, 516, 569, 580, 623, 661, 704], "ζ = 3/8*": [85, 87, 117, 134, 137, 166, 177, 196, 277, 314, 330, 360, 379, 428, 445, 458, 468, 491, 510, 554, 596, 624, 639, 679], "ζ = 1/2": [89, 91, 139, 145, 146, 161, 180, 189, 306, 314, 353, 361, 369, 453, 459, 466, 489, 496, 498, 565, 608, 618, 630, 656]}, "(ζ, ζ, 0)": {"ζ = 0": [0, 0, 0, 38, 39, 57, 57, 90, 94, 193, 236, 351, 373, 373, 380, 403, 407, 407, 448, 579, 584, 688, 722, 744], "ζ = 1/6*": [82, 84, 87, 115, 118, 168, 172, 213, 250, 267, 328, 345, 395, 413, 427, 440, 441, 455, 536, 571, 590, 605, 652, 696], "ζ = 1/4": [105, 106, 127, 133, 134, 161, 181, 246, 301, 319, 368, 417, 421, 434, 441, 443, 464, 478, 542, 567, 586, 617, 621, 659], "ζ = 1/3*": [122, 125, 125, 127, 155, 155, 161, 296, 301, 301, 426, 426, 442, 447, 447, 464, 464, 471, 548, 555, 597, 597, 631, 631], "ζ = 1/2": [89, 91, 139, 145, 146, 161, 180, 189, 306, 314, 353, 361, 369, 453, 459, 466, 489, 496, 498, 565, 608, 618, 630, 656]}, "(0, 0, ζ)": {"ζ = 0": [0, 0, 0, 38, 38, 57, 57, 90, 90, 193, 236, 353, 373, 373, 380, 380, 407, 407, 448, 448, 688, 690, 722, 792], "ζ = 1/8*": [5, 5, 28, 36, 36, 59, 59, 89, 89, 183, 244, 352, 373, 373, 380, 380, 407, 407, 448, 448, 687, 692, 721, 792], "ζ = 1/4*": [10, 10, 32, 32, 56, 64, 64, 88, 88, 162, 257, 349, 373, 373, 379, 379, 407, 407, 448, 448, 686, 694, 721, 792], "ζ = 3/8*": [15, 15, 26, 26, 68, 68, 84, 85, 85, 138, 267, 346, 374, 374, 379, 379, 407, 407, 448, 448, 685, 695, 720, 792], "ζ = 1/2": [20, 20, 22, 22, 70, 70, 84, 84, 106, 117, 271, 345, 374, 374, 379, 379, 407, 407, 448, 448, 684, 696, 720, 792]}}, "density_of_states": {"bin_width_cm-1": 40, "percent_of_modes": [0, 4, 10, 12, 5, 3, 2, 4, 5, 6, 9, 10, 5, 4, 5, 7, 4, 2, 0, 0]}, "mean_frequency_cm-1": 356, "mean_frequency_by_element_cm-1": {"Ag": 132, "Ga": 244, "Al": 396, "O": 486}, "debye_temperature_of_the_mean_frequency_K": 683, "widest_gap_cm-1": 0, "zero_point_energy_meV_per_atom": 66.2, "vibrational_free_energy_meV_per_atom": {"50 K": 66, "100 K": 64, "200 K": 55, "298 K": 38, "600 K": -49, "1000 K": -221}, "vibrational_entropy_J_per_K_mol_atoms": {"50 K": 1.5, "100 K": 5.2, "200 K": 13.0, "298 K": 19.8, "600 K": 34.8, "1000 K": 46.9}, "isochoric_heat_capacity_J_per_K_mol_atoms": {"50 K": 3.3, "100 K": 7.8, "200 K": 14.9, "298 K": 19.0, "600 K": 23.1, "1000 K": 24.3}, "isochoric_specific_heat_at_298_K_J_per_g_K": 0.404, "mean_on_site_force_constant_N_per_m": {"Ag": 150, "Ga": 296, "Al": 277, "O": 239}, "rms_displacement_along_one_axis_at_298_K_Å": {"Ag": 0.082, "Ga": 0.064, "Al": 0.064, "O": 0.07}, "rms_displacement_along_one_axis_at_0_K_Å": {"Ag": 0.038, "Ga": 0.035, "Al": 0.043, "O": 0.05}, "rms_displacement_by_axis_at_298_K_Å": {"Ag": {"c": 0.064, "perpendicular to c": 0.089}, "Ga": {"c": 0.072, "perpendicular to c": 0.06}, "Al": {"c": 0.068, "perpendicular to c": 0.062}, "O": {"c": 0.068, "perpendicular to c": 0.071}}}, "ground_state": {"method": "r²SCAN", "program": "dft", "energy_above_hull_meV_per_atom": 8, "magnetic_order": "none"}, "notes_on_the_results": {"notes": ["The zone's boundary is listed only where a wave doubles the cell. The softest mode there has 43% of its kinetic energy on Ga, 37% on Ag and 19% on O, and moves the atoms mostly perpendicular to c.", "The spectrum has no gap wider than 6 cm⁻¹."]}, "run_times": {"this_property": ["r²SCAN single point, 11 runs (8 atoms, 288 k-points): 12 to 34 s each on 4 vCPUs (AMD EPYC), summing to 4.5 min.", "r²SCAN single point, 51 runs: from 9 s (16 atoms, 144 k-points) to 41 s (32 atoms, 72 k-points) on 16 vCPUs (AMD EPYC), summing to 19 min.", "r²SCAN DFPT permittivity and Born charges with their ground state (8 atoms, 225 k-points, further k-points of its own for the field's response): 8 s on 16 vCPUs (AMD EPYC).", "phonopy, phonon spectrum and thermal properties from given force constants (8 atoms): 3 s on 4 vCPUs (AMD EPYC).", "phonopy, phonon density of states from given force constants (8 atoms): 3 s on 4 vCPUs (AMD EPYC).", "phonopy, phonon dispersion from given force constants (8 atoms): 1 s on 4 vCPUs (AMD EPYC).", "Together these used 5.5 vCPU-hours."]}}